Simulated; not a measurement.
{"formula": "ScRh7", "space_group": "Fm-3m", "property": "electric field gradients and quadrupole couplings", "method": {"name": "r²SCAN", "program": "dft", "known_error": "In our tests on 74 crystals, 83 quadrupole couplings of various elements lay typically 10% from the measured ones, and within 25% four times in five, though small ones can be far off."}, "notes": ["The gradients are for atoms at rest. Vzz is the tensor's principal value of largest size. A site's number counts its element's sites in the structure's order."], "structure": {"cell": {"a": 7.68}, "sites": [["Sc", "4a", 0, 0, 0], ["Rh", "4b", 0.5, 0.5, 0.5], ["Rh", "24d", 0, 0.25, 0.25]], "relaxed_in": "r²SCAN", "starting_structure": "a calculated one from the Alexandria database"}, "values": {"sites": {"Sc": {"Vzz_1e21_V_per_m2": 0.0}, "Rh1": {"Vzz_1e21_V_per_m2": 0.0}, "Rh2": {"Vzz_1e21_V_per_m2": -1.96, "asymmetry": 0.3, "Vzz_axis": "along ⟨100⟩"}}}, "ground_state": {"method": "r²SCAN", "program": "dft", "energy_above_hull_meV_per_atom": 0, "magnetic_order": "none"}, "notes_on_the_results": {"notes": ["By Löwdin's projections, Rh2's d orbitals hold 8.24 electrons, and dxy + dx²−y² − (dxz + dyz)/2 − dz² is +0.09, with z along the axis of Vzz. These counts move charge from anions to cations, so they compare only between sites with like neighbours, and to about 0.03 electron. A positive imbalance makes Vzz more positive, but uneven p orbitals, which aren't counted, often outweigh it."]}, "run_times": {"this_property": ["r²SCAN single point with electric field gradients, 2 runs (8 atoms): 10 s (12×12×12 k-mesh) and 21 s (15×15×15 k-mesh) on 4 vCPUs (AMD EPYC).", "r²SCAN single point (8 atoms, 9×9×9 k-mesh): 13 s on 4 vCPUs (AMD EPYC).", "Together these used 2.9 vCPU-minutes."]}}